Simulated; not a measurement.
{"formula": "La2RhCu3Sb4", "space_group": "P-4m2", "property": "orbital make-up of the electronic states", "method": {"name": "r²SCAN, with Löwdin's projections of the states", "program": "our DFT code", "known_error": "In our tests on 61 crystals, our DFT code and VASP agreed within 0.05 eV on a centre and 1 point on a share nine times in ten, but another choice of orbitals often changes a share by 10 to 60% of itself, and typically moves a centre by 0.1 eV, or by 0.3 for an early metal's d and 0.7 for a metal's p."}, "notes": ["Our DFT code projects the states on free atoms' orbitals, made orthogonal by Löwdin's method, and our own script averages over energy, so counts and shares are approximate.", "A shell's centre is the mean energy of the middle 80% of its filled states, over all its element's atoms, and its marks are the means around their 10% and 90% points. Its count includes its share of the bonds, so a formally empty shell has one too.", "Energies are from the Fermi level, and states are counted down to −12 eV, or −17 for La 5d, Sb 5s and Sb 5p. A shell may have gaps between its marks, so its centre is a mean and needn't be a level. Weight in a distant band can pull a mark far out, and the centre too.", "Densities of states are of both spins, and are converged to about 5%, except beside narrow peaks and in dips. Those at the Fermi level are averaged over about 0.1 eV, so beside a steep edge they take in its tail.", "The rest of the states lies in shells that aren't named, such as most elements' outer s, or in no orbital, as between the atoms. Most metals' empty p shells aren't projected on, so their neighbours' counts and shares take in part of that weight.", "The d shell of La is wide enough to take in part of the neighbours' states, so its weight in the filled states and at the Fermi level can be too high.", "The f shell of La is empty in the free atom, so its count is mixed in from other states, and its weight in the filled states and at the Fermi level depends much on the projection.", "These states are calculated without spin–orbit coupling, which would split Sb 5p."], "structure": {"cell": {"a": 4.61, "c": 10.303}, "sites": [["La", "2g", 0, 0.5, 0.234], ["Rh", "1a", 0, 0, 0], ["Cu", "1b", 0.5, 0.5, 0], ["Cu", "2g", 0, 0.5, 0.6281], ["Sb", "1c", 0.5, 0.5, 0.5], ["Sb", "1d", 0, 0, 0.5], ["Sb", "2g", 0, 0.5, 0.8739]], "relaxed_in": "r²SCAN", "starting_structure": "a calculated one from the Alexandria database"}, "values": {"filled_shells": {"La 5d": {"electrons_per_atom": 2.2, "centre_eV": -2.69, "lower_mark_eV": null, "upper_mark_eV": -0.4}, "La 4f": {"electrons_per_atom": 0.2, "centre_eV": -1.66, "lower_mark_eV": -4.8, "upper_mark_eV": -0.2}, "Rh 4d": {"electrons_per_atom": 8.5, "centre_eV": -2.22, "lower_mark_eV": -4.2, "upper_mark_eV": -0.7}, "Cu 3d": {"electrons_per_atom": 9.7, "centre_eV": -3.6, "lower_mark_eV": -4.5, "upper_mark_eV": -2.5}, "Sb 5s": {"electrons_per_atom": 1.6, "centre_eV": -9.99, "lower_mark_eV": -11.6, "upper_mark_eV": -4.4}, "Sb 5p": {"electrons_per_atom": 3.6, "centre_eV": -3.7, "lower_mark_eV": -6.1, "upper_mark_eV": -1.0}}, "states_at_the_fermi_level_per_eV_per_atom": 0.49, "mean_states_per_eV_per_atom_in_ranges_from_the_fermi_level": {"−1.5 to 0 eV": 0.55, "−0.3 to 0 eV": 0.43, "0 to 0.3 eV": 0.38, "0 to 1.5 eV": 0.48}, "shares_at_the_fermi_level_percent": {"Sb 5p": 34, "La 5d": 24, "Rh 4d": 17, "Cu 3d": 8, "La 4f": 6, "Sb 5s": 3, "the rest": 8}, "states_at_the_fermi_level_per_eV_per_atom_of_its_element": {"La 5d": 0.59, "La 4f": 0.15, "Rh 4d": 0.84, "Cu 3d": 0.12, "Sb 5s": 0.039, "Sb 5p": 0.41}}, "ground_state": {"method": "r²SCAN", "program": "our DFT code", "energy_above_hull_meV_per_atom": 116, "magnetic_order": "none"}, "notes_on_the_results": {"notes": ["Part of La 5d lies far down, among the s bands, which pull its lower mark down to −8.0 eV, so that isn't given as a value.", "Within 1.5 eV of the Fermi level the density of states, per eV and atom and averaged over about 0.1 eV, is highest (1.46) at the upper end of that range. Within 1.5 eV of the Fermi level it is lowest (0.22) at +0.55 eV."]}, "run_times": {"this_property": ["Our DFT code, r²SCAN single point with density of states (10 atoms, 256 k-points, 1,372-point k-mesh for the density of states): 27 s on 16 vCPUs (AMD EPYC)."]}}